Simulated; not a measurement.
{"formula": "SrLa3Rh", "space_group": "P6_3/mmc", "property": "Bader charges", "method": {"name": "r²SCAN, with Bader's analysis of the density", "program": "our DFT code", "known_error": "In our tests on over 100 crystals, our DFT code's and VASP's mean charges of an element differed by 0.01 e in the median, and by about 0.3 e at most, in perchlorates, where our DFT code's match a calculation with all the electrons."}, "notes": ["A Bader charge is not an oxidation state: in a salt it's usually smaller, and in an alloy it also counts how the atoms share the space.", "Our own script averages the atoms' charges, and gives any maximum of the density on a bond between two like atoms of a non-metal or metalloid to those atoms.", "Electrons between the atoms, as in an electride, count as an atom's unless the density has a maximum there."], "caution": "The crystal's structure or ground state is in some doubt; see the notes after the results.", "values": {"mean_charges_e": {"Sr": 0.9, "La": 0.32, "Rh": -1.87}, "mean_basin_volumes_Å3": {"Sr": 29.6, "La": 43.0, "Rh": 32.0}}, "structure": {"cell": {"a": 8.172, "c": 6.597}, "sites": [["Sr", "2c", "1/3", "2/3", 0.25], ["La", "6h", 0.8335, 0.667, 0.25], ["Rh", "2a", 0, 0, 0]], "relaxed_in": "r²SCAN", "starting_structure": "a calculated one from the Alexandria database"}, "ground_state": {"method": "r²SCAN", "program": "our DFT code", "energy_above_hull_meV_per_atom": 81, "magnetic_order": "ferromagnetic", "kind_of_order_is_decided_in_this_method": false}, "notes_on_the_results": {"notes": ["The remaining notes are on the crystal's structure and ground state.", "The magnetic order is undecided, since a rougher run with opposed spins, which are slight within the atomic spheres, ended near or below parallel spins and wasn't followed up. DFT often gives a metal weak moments that the real one lacks, so this one's may not be real."]}, "run_times": {"this_property": ["Our DFT code, r²SCAN single point with Bader charges (10 atoms, 288 k-points, spin-polarised): 28 s on 16 vCPUs (AMD EPYC)."]}}